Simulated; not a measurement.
{"material": "amorphous SiO₂/largely crystalline HfO₂ with an oxide layer of 75% Gd and 25% Be", "family": "dipole layers between amorphous silica and largely crystalline hafnia", "design": {"dopant": "Be", "codopant": "Gd", "share": 75}, "added_cations_1e14_per_cm2": {"Be": 1.81, "Gd": 5.44}, "method": "Learned potentials made this structure. NEP89 quenched the two films, and PET-MAD relaxed them, and then, with every mass set to 25 u, melted the middle of the stack at 5000 K, held it at 3200 K for 4.5 ps, cooled it to 1400 K in 9 ps and then to 100 K, and relaxed it. r²SCAN in VASP at 420 eV (PAW, Γ point, dipole correction) then relaxed it for up to 12 steps, towards 0.12 eV/Å. Atoms tagged 0 stayed where the potentials put them, and those tagged 2 moved as one body. A threshold shift is the vacuum step of a blank, which is the same stack with a layer of HfO₂, less this stack's. The learned potential is poor for open 4f shells, so it melted Y in place of Gd, and only the DFT relaxation tells the two apart. There Gd is trivalent, with its 4f electrons held in the core, so their levels are left out of the gap. Our DFT code has no PAW file of Eu, Gd or Yb with 4f in the core, so VASP calculated these cells. The undoped ones are our DFT code's.", "check_against_measurements": "This method missed its check: for six elements, differences between mean shifts were 0.32 V off, where 0.25 was allowed and predicting no change gives 0.44. That supports a large change's direction, and not its size. The other quantities are unchecked. No measured shift was compared for Be. Measured with Gd alone, in other stacks: about −0.35 V from a cap of unknown dose, though +0.11 V without the gate's silicon overlayer (Caraveo-Frescas et al., Applied Physics Letters, 2012).", "limits": "There is no silicon channel, gate metal or fixed charge, and the layer was put at the interface by hand. The potentials have no explicit long-range electrostatics. PET-MAD's energies favour large dipoles more than r²SCAN's do, so it probably exaggerates differences between layers. The slab's free faces can set its gap. The melt's height is fixed by an assumed volume for each oxide, which the added thickness mostly repeats.", "note": "This is one small glass. Its step scatters from glass to glass by 0.6 to 1.2 V, depending on the layer, so only the mean of many is a prediction. A state's shares are of its weight inside VASP's PAW spheres, and another division would give other shares.", "zero_of_the_shifts": "The blank only adds HfO₂ to HfO₂, which should shift nothing, yet its vacuum step lies 0.26 ± 0.05 V from that of the stack with no layer, for an unknown cause. So the zero of these shifts is unsure by about that much, and those from the blank were mostly more negative than the measured ones.", "threshold_shift_of_all_cells_V": {"mean": -0.339, "standard_error": 0.062, "cells": 125, "mean_from_the_stack_with_no_layer": -0.072}, "r2SCAN": {"vacuum_step_hafnia_less_silica_eV": -1.962, "slab_gap_eV": 4.297, "highest_filled_state_shares": {"O": 0.95, "Si": 0.0, "Hf": 0.03, "Gd": 0.01, "Be": 0.0}, "lowest_empty_state_shares": {"O": 0.14, "Si": 0.0, "Hf": 0.83, "Gd": 0.03, "Be": 0.0}, "threshold_shift_V": 0.302, "largest_force_left_eV_per_angstrom": 0.141, "dopants": {"Be": {"effective_coordination_number": 2.86, "oxygen_bond_angstrom": 1.574, "share_of_its_oxygens_on_Si": 0.83, "share_of_its_oxygens_on_Hf": 0.17}, "Gd": {"effective_coordination_number": 5.03, "oxygen_bond_angstrom": 2.295, "share_of_its_oxygens_on_Si": 0.48, "share_of_its_oxygens_on_Hf": 0.63}}, "Si_O_Si_bridges": 41, "oxygens_on_one_Si": 14, "O_O_bonds": 0}, "structure_from_the_learned_potentials": {"cell_angstrom": [10.5, 10.5, 29.0], "elements": "O O O O O O Si O O O O Si O Si O O O O O O Si Si O O O Si O O Si Si O O Si O O O Si Si O O O Si O Si O Si O O O O O Si Si Si O O Si Si O Si O Si O Si O O O Si O O O Si O Hf Hf O O Hf O Hf Hf O O Hf O O Hf O O O O O Hf Hf Hf O O O O O O Hf O Hf O O O Hf O Hf O Hf Hf Hf O O Hf O O O O O O Hf O O O O O O O O Hf O O O Hf Hf O O Hf Hf O O O Gd Be O Gd Gd Gd O O O Gd O O O Gd O O Be O", "tags": "0111001010010010101010111001010000101100101101000110011100100100110111011222112211222222211111112221222212221112211111212111122211211221212221111111111111111111111", "positions_angstrom": [[5.513, 0.102, 5.6], [9.884, 0.665, 10.023], [10.179, 6.251, 12.361], [6.024, 6.928, 10.49], [1.048, 9.253, 6.363], [4.401, 6.578, 8.488], [4.338, 3.481, 9.72], [0.268, 1.223, 5.559], [7.031, 1.833, 11.834], [9.171, 1.807, 7.545], [7.974, 6.078, 5.43], [5.727, 1.141, 11.276], [6.774, 4.021, 6.409], [9.333, 6.546, 8.172], [0.718, 0.932, 15.205], [2.059, 8.61, 8.677], [9.422, 9.199, 11.786], [5.366, 3.629, 8.49], [9.573, 6.576, 9.781], [2.837, 3.448, 9.05], [5.038, 7.708, 9.462], [8.251, 4.642, 6.209], [4.626, 4.706, 10.726], [7.984, 7.871, 16.422], [3.533, 0.581, 14.741], [6.03, 10.327, 8.614], [4.247, 4.987, 6.446], [6.294, 0.118, 10.142], [10.263, 1.562, 8.697], [2.258, 8.632, 10.259], [8.074, 7.434, 7.618], [4.642, 2.486, 6.191], [9.298, 1.867, 5.925], [9.106, 3.44, 5.487], [6.745, 5.965, 14.864], [2.879, 0.58, 6.099], [10.018, 0.443, 14.261], [5.183, 6.045, 14.373], [4.71, 0.629, 8.073], [7.489, 8.835, 5.504], [4.788, 0.296, 12.325], [4.408, 0.924, 6.483], [1.125, 5.009, 10.465], [10.355, 5.601, 13.837], [7.22, 0.104, 7.56], [5.795, 5.591, 11.451], [5.75, 8.758, 8.377], [9.016, 5.047, 7.598], [2.831, 7.26, 6.543], [10.171, 3.972, 13.712], [1.405, 7.461, 10.92], [1.318, 0.357, 6.479], [1.547, 7.996, 7.27], [1.489, 3.506, 10.007], [5.04, 6.173, 12.777], [1.756, 2.567, 11.252], [7.268, 7.373, 6.184], [4.265, 6.544, 6.866], [7.069, 4.773, 11.948], [5.257, 3.793, 6.878], [1.049, 0.831, 8.016], [7.848, 7.18, 14.988], [5.643, 7.14, 6.224], [7.098, 10.354, 5.948], [4.589, 2.131, 10.617], [3.88, 8.468, 10.41], [0.276, 7.023, 7.552], [10.42, 10.348, 11.325], [8.57, 1.193, 14.408], [0.198, 3.034, 9.164], [8.124, 0.929, 5.287], [0.277, 6.309, 10.854], [2.208, 9.913, 20.103], [0.422, 1.996, 23.283], [0.423, 7.251, 23.281], [5.675, 3.149, 23.704], [2.554, 3.018, 13.901], [7.059, 1.337, 15.963], [9.176, 8.401, 23.706], [9.173, 9.836, 22.177], [2.201, 0.08, 16.263], [8.365, 2.682, 16.61], [2.167, 8.398, 23.707], [7.422, 7.252, 23.286], [7.422, 0.747, 21.696], [3.922, 0.747, 21.694], [2.172, 4.585, 22.184], [5.673, 8.4, 23.713], [9.173, 5.958, 23.654], [4.148, 7.774, 17.638], [5.933, 9.984, 15.825], [0.169, 0.757, 12.709], [7.625, 0.722, 19.568], [5.568, 9.209, 17.753], [8.894, 3.453, 18.309], [1.85, 8.694, 15.825], [7.426, 3.473, 21.89], [3.922, 5.998, 21.699], [0.426, 5.99, 21.701], [1.834, 1.8, 19.277], [0.424, 3.464, 21.892], [3.922, 7.249, 23.285], [5.67, 0.709, 23.651], [2.171, 9.834, 22.176], [9.143, 9.916, 20.089], [0.422, 8.714, 21.883], [2.175, 5.956, 23.656], [5.674, 4.589, 22.18], [7.305, 0.092, 17.737], [3.702, 0.757, 19.572], [7.086, 2.616, 19.199], [5.672, 9.837, 22.182], [9.176, 4.587, 22.183], [7.56, 6.309, 19.519], [9.462, 1.763, 19.214], [5.712, 5.061, 20.019], [0.411, 0.343, 19.519], [6.213, 7.7, 19.13], [2.17, 3.146, 23.712], [9.129, 4.78, 20.049], [3.923, 3.472, 21.895], [6.048, 2.33, 14.419], [2.191, 4.989, 19.979], [2.39, 3.505, 18.375], [5.512, 2.453, 16.824], [9.171, 0.706, 23.65], [3.923, 8.72, 21.896], [0.422, 0.74, 21.698], [7.394, 4.965, 18.012], [3.889, 4.919, 17.856], [7.421, 5.999, 21.702], [0.558, 10.101, 17.693], [5.657, 3.777, 18.341], [9.173, 3.148, 23.709], [5.671, 5.958, 23.654], [1.222, 6.778, 17.834], [7.423, 2.003, 23.279], [0.357, 5.834, 19.408], [7.422, 8.72, 21.895], [2.171, 0.704, 23.648], [3.921, 1.999, 23.28], [4.135, 2.75, 15.209], [4.175, 2.683, 19.248], [4.503, 7.461, 14.84], [9.757, 9.351, 14.42], [7.81, 3.157, 13.207], [1.337, 3.925, 14.066], [7.516, 8.219, 13.737], [2.816, 6.752, 16.191], [4.105, 6.496, 19.452], [10.176, 8.222, 16.921], [9.328, 7.159, 18.953], [1.361, 5.514, 14.502], [0.367, 4.164, 18.167], [5.23, 9.377, 13.974], [4.365, 4.829, 15.072], [3.846, 10.436, 17.735], [9.348, 6.446, 14.807], [2.59, 1.244, 12.587], [5.611, 10.31, 19.81], [1.583, 9.968, 11.017], [8.89, 8.846, 13.197], [2.721, 2.485, 16.672]]}, "structure_after_r2SCAN": {"cell_angstrom": [10.5, 10.5, 29.0], "elements": "O O O O O O Si O O O O Si O Si O O O O O O Si Si O O O Si O O Si Si O O Si O O O Si Si O O O Si O Si O Si O O O O O Si Si Si O O Si Si O Si O Si O Si O O O Si O O O Si O Hf Hf O O Hf O Hf Hf O O Hf O O Hf O O O O O Hf Hf Hf O O O O O O Hf O Hf O O O Hf O Hf O Hf Hf Hf O O Hf O O O O O O Hf O O O O O O O O Hf O O O Hf Hf O O Hf Hf O O O Gd Be O Gd Gd Gd O O O Gd O O O Gd O O Be O", "tags": "0111001010010010101010111001010000101100101101000110011100100100110111011222112211222222211111112221222212221112211111212111122211211221212221111111111111111111111", "positions_angstrom": [[5.513, 0.102, 5.6], [9.853, 0.615, 9.964], [10.172, 6.357, 12.358], [6.099, 6.949, 10.408], [1.048, 9.253, 6.363], [4.401, 6.578, 8.488], [4.339, 3.535, 9.718], [0.268, 1.223, 5.559], [7.061, 1.623, 11.991], [9.171, 1.807, 7.545], [7.974, 6.078, 5.43], [5.707, 1.148, 11.286], [6.774, 4.021, 6.409], [9.333, 6.546, 8.172], [1.068, 1.177, 14.842], [2.059, 8.61, 8.677], [9.555, 9.188, 11.802], [5.366, 3.629, 8.49], [9.582, 6.6, 9.779], [2.837, 3.448, 9.05], [5.047, 7.715, 9.442], [8.251, 4.642, 6.209], [4.593, 4.8, 10.695], [8.196, 8.146, 16.43], [3.797, 1.085, 14.837], [6.03, 10.327, 8.614], [4.247, 4.987, 6.446], [6.256, 0.123, 10.148], [10.263, 1.562, 8.697], [2.286, 8.656, 10.255], [8.074, 7.434, 7.618], [4.642, 2.486, 6.191], [9.298, 1.867, 5.925], [9.106, 3.44, 5.487], [6.932, 6.193, 14.888], [2.879, 0.58, 6.099], [10.182, 0.66, 14.177], [5.399, 6.293, 14.316], [4.71, 0.629, 8.073], [7.489, 8.835, 5.504], [4.709, 0.36, 12.324], [4.408, 0.924, 6.483], [1.091, 5.013, 10.491], [10.516, 5.792, 13.841], [7.22, 0.104, 7.56], [5.867, 5.605, 11.333], [5.75, 8.758, 8.377], [9.016, 5.047, 7.598], [2.831, 7.26, 6.543], [10.447, 4.159, 13.736], [1.455, 7.465, 10.919], [1.318, 0.357, 6.479], [1.547, 7.996, 7.27], [1.507, 3.519, 10.036], [5.303, 6.202, 12.732], [1.833, 2.616, 11.289], [7.268, 7.373, 6.184], [4.265, 6.544, 6.866], [7.151, 4.712, 11.656], [5.257, 3.793, 6.878], [1.049, 0.831, 8.016], [8.058, 7.367, 15.047], [5.643, 7.14, 6.224], [7.098, 10.354, 5.948], [4.701, 2.242, 10.636], [3.905, 8.471, 10.398], [0.276, 7.023, 7.552], [10.468, 10.372, 11.264], [8.776, 1.417, 14.494], [0.2, 3.007, 9.233], [8.124, 0.929, 5.287], [0.289, 6.353, 10.851], [2.4, 10.517, 19.997], [0.623, 2.617, 23.162], [0.624, 7.872, 23.16], [5.876, 3.77, 23.584], [2.807, 3.365, 13.813], [7.264, 1.811, 15.949], [9.377, 9.022, 23.585], [9.374, 10.457, 22.056], [2.442, 0.511, 16.238], [8.556, 3.191, 16.519], [2.368, 9.019, 23.586], [7.623, 7.873, 23.165], [7.623, 1.368, 21.576], [4.123, 1.368, 21.574], [2.374, 5.206, 22.064], [5.874, 9.021, 23.593], [9.374, 6.579, 23.534], [4.414, 8.306, 17.449], [6.16, 10.418, 15.793], [0.093, 0.909, 12.564], [7.834, 1.327, 19.479], [5.767, 9.758, 17.706], [9.086, 4.028, 18.174], [2.1, 9.155, 15.781], [7.627, 4.094, 21.769], [4.124, 6.619, 21.578], [0.627, 6.61, 21.581], [2.041, 2.394, 19.229], [0.625, 4.085, 21.771], [4.123, 7.87, 23.165], [5.871, 1.33, 23.53], [2.372, 10.455, 22.055], [9.36, 10.531, 19.987], [0.623, 9.334, 21.762], [2.376, 6.577, 23.535], [5.875, 5.21, 22.059], [7.526, 0.604, 17.686], [3.906, 1.353, 19.485], [7.291, 3.2, 19.087], [5.873, 10.458, 22.061], [9.377, 5.208, 22.062], [7.758, 6.858, 19.393], [9.66, 2.35, 19.089], [5.92, 5.63, 19.896], [0.612, 0.957, 19.412], [6.42, 8.263, 19.049], [2.372, 3.767, 23.592], [9.317, 5.35, 19.94], [4.124, 4.093, 21.774], [6.281, 2.74, 14.376], [2.376, 5.532, 19.901], [2.578, 4.06, 18.276], [5.711, 2.931, 16.78], [9.372, 1.327, 23.529], [4.124, 9.341, 21.776], [0.623, 1.36, 21.577], [7.586, 5.516, 17.894], [4.066, 5.477, 17.762], [7.622, 6.62, 21.581], [0.773, 10.709, 17.571], [5.849, 4.331, 18.221], [9.374, 3.769, 23.589], [5.872, 6.579, 23.533], [1.48, 7.313, 17.801], [7.624, 2.624, 23.158], [0.558, 6.378, 19.326], [7.623, 9.341, 21.774], [2.372, 1.325, 23.527], [4.122, 2.62, 23.16], [4.329, 3.105, 15.153], [4.373, 3.264, 19.14], [4.78, 7.78, 14.648], [9.972, 9.569, 14.438], [7.987, 3.238, 12.986], [1.595, 4.244, 14.0], [7.749, 8.395, 13.771], [3.059, 7.151, 16.068], [4.265, 7.073, 19.33], [10.395, 8.729, 16.861], [9.549, 7.706, 18.886], [1.555, 5.84, 14.419], [0.559, 4.729, 18.067], [5.71, 9.635, 13.89], [4.497, 5.202, 15.088], [4.041, 10.956, 17.692], [9.54, 6.635, 14.848], [2.551, 1.374, 12.802], [5.815, 10.907, 19.738], [1.604, 9.993, 10.991], [9.129, 8.942, 13.23], [2.883, 2.999, 16.617]]}, "run_times": ["melt and quench of 2 cells with the learned potential PET-MAD, 64 runs (163 atoms): 2,070 to 7,181 s each on 4 vCPUs (AMD EPYC, Intel Xeon).", "r²SCAN relaxation in VASP, 127 runs (163 atoms): 736 to 7,932 s each on 16 vCPUs (AMD EPYC, Intel Xeon).", "HSE06 single point in VASP, 4 runs (163 atoms): 1,262 to 3,246 s each on 16 vCPUs (AMD EPYC)."]}